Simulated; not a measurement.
{"formula": "Ba4Hf3S10", "space_group": "I4/mmm", "property": "phonon spectrum", "method": {"name": "harmonic phonons by finite displacements in r²SCAN+rVV10", "program": "Our DFT code for the forces and phonopy 4.13 for the interpolation, with our own scripts for the force constants and sums", "known_error": "In our tests of r²SCAN, 11 of 136 crystals with a measured structure had an imaginary mode, and in 7 crystals whose lowest mode was at 20i to 73i cm⁻¹, VASP's lay within 9 cm⁻¹ of it."}, "notes": ["The force constants are from frozen waves at 4 distinct wavevectors, on a superlattice that is at least 9 Å across. One 10.5 Å across wasn't run, since it might have passed our limits on one calculation's memory, time or number of runs.", "The LO–TO splitting is from Born charges and ε∞ found by perturbation theory in our DFT code with r²SCAN.", "The optical frequencies at Γ are without the shift of the longitudinal modes.", "The zone's boundary is listed only where a wave doubles the cell.", "The dispersion's lines are in the reciprocal axes of the conventional cell, and run from Γ up to the wave that doubles the primitive cell. A point with * is interpolated, which is least sure for the lowest branches, and can make a real mode imaginary. At ζ = 0 the longitudinal modes have their shift for that direction. On a superlattice under 10 Å across, a low mode with * can be off by half or more, as one was in our test of HfVGe.", "A negative frequency is an imaginary one.", "Wavevectors q are in the reciprocal axes of the conventional cell.", "The values leave out spin–orbit coupling."], "caution": "Some of these results are doubtful; see the notes after them.", "values": {"has_imaginary_modes": true, "most_imaginary_frequency_cm-1": -82, "most_imaginary_at": "q = (1/2, 1/2, 0)", "highest_frequency_cm-1": 471, "optical_frequencies_at_gamma_cm-1": [31, 31, 35, 35, 46, 46, 56, 56, 65, 66, 66, 67, 67, 76, 86, 86, 89, 93, 93, 93, 103, 108, 108, 117, 118, 118, 120, 120, 123, 123, 127, 132, 139, 143, 143, 144, 203, 207, 304, 344, 350, 350, 350, 350, 354, 354, 392, 411], "highest_longitudinal_frequency_at_gamma_cm-1": 421, "frequencies_at_zone_boundary_cm-1": {"q = (1/2, 1/2, 0)": [-82, -72, -68, -19, -17, -4, 33, 53, 53, 53, 53, 57, 61, 62, 63, 64, 74, 82, 86, 91, 96, 111, 114, 118, 127, 144, 170, 170, 174, 174, 180, 180, 183, 183, 198, 198, 204, 205, 210, 221, 222, 300, 301, 312, 315, 332, 338, 344, 460, 462, 471], "q = (1/2, 0, 1/2)": [-54, 46, 47, 48, 52, 53, 55, 56, 56, 57, 59, 60, 61, 61, 81, 82, 85, 98, 99, 100, 109, 116, 120, 128, 129, 131, 134, 145, 146, 146, 149, 156, 163, 163, 171, 174, 184, 201, 201, 215, 219, 307, 310, 328, 332, 347, 347, 351, 438, 440, 449], "q = (0, 0, 1)": [17, 17, 23, 23, 38, 38, 42, 46, 46, 50, 56, 56, 66, 67, 67, 67, 67, 85, 90, 90, 96, 96, 98, 98, 101, 117, 118, 118, 118, 118, 119, 119, 129, 129, 140, 141, 141, 143, 200, 204, 207, 344, 350, 350, 350, 350, 354, 354, 367, 405, 411]}, "dispersion_cm-1": {"(ζ, 0, 0)": {"ζ = 0": [0, 0, 0, 31, 31, 35, 36, 46, 46, 56, 57, 65, 66, 66, 67, 67, 76, 87, 89, 93, 93, 93, 103, 108, 108, 111, 117, 118, 120, 120, 123, 123, 127, 132, 139, 143, 143, 144, 203, 203, 207, 304, 344, 350, 350, 350, 351, 354, 392, 411, 421], "ζ = 1/2*": [-54, 46, 47, 48, 52, 53, 53, 55, 57, 57, 59, 60, 60, 61, 80, 82, 85, 96, 98, 101, 109, 114, 123, 128, 129, 130, 134, 145, 146, 146, 149, 157, 163, 163, 170, 174, 184, 201, 201, 215, 219, 307, 310, 328, 332, 347, 347, 351, 438, 440, 449], "ζ = 1": [17, 17, 23, 23, 38, 38, 42, 46, 46, 50, 56, 56, 66, 67, 67, 67, 67, 85, 90, 90, 96, 96, 98, 98, 101, 117, 118, 118, 118, 118, 119, 119, 129, 129, 140, 141, 141, 143, 200, 204, 207, 344, 350, 350, 350, 350, 354, 354, 367, 405, 411]}, "(ζ, ζ, 0)": {"ζ = 0": [0, 0, 0, 31, 31, 35, 36, 46, 46, 56, 57, 65, 66, 66, 67, 67, 76, 87, 89, 93, 93, 93, 103, 108, 108, 111, 117, 118, 120, 120, 123, 123, 127, 132, 139, 143, 143, 144, 203, 203, 207, 304, 344, 350, 350, 350, 351, 354, 392, 411, 421], "ζ = 1/4*": [37, 47, 48, 49, 50, 52, 53, 54, 57, 64, 66, 67, 69, 73, 76, 86, 89, 90, 96, 99, 100, 101, 104, 104, 116, 128, 133, 135, 135, 135, 141, 149, 155, 155, 177, 179, 190, 192, 205, 214, 216, 297, 318, 327, 330, 344, 346, 349, 440, 440, 450], "ζ = 1/2": [-82, -72, -68, -19, -17, -4, 33, 53, 53, 53, 53, 57, 61, 62, 63, 64, 74, 82, 86, 91, 96, 111, 114, 118, 127, 144, 170, 170, 174, 174, 180, 180, 183, 183, 198, 198, 204, 205, 210, 221, 222, 300, 301, 312, 315, 332, 338, 344, 460, 462, 471]}, "(0, 0, ζ)": {"ζ = 0": [0, 0, 0, 31, 31, 35, 35, 46, 46, 56, 56, 65, 66, 66, 67, 67, 76, 87, 87, 89, 93, 93, 93, 103, 108, 108, 117, 118, 118, 120, 120, 123, 123, 128, 139, 143, 143, 144, 200, 204, 207, 344, 350, 350, 350, 350, 354, 354, 367, 405, 411], "ζ = 1/2*": [10, 10, 23, 28, 28, 37, 37, 46, 46, 56, 56, 61, 66, 66, 67, 67, 72, 83, 88, 88, 93, 93, 102, 104, 104, 107, 117, 118, 118, 119, 119, 125, 127, 127, 140, 142, 142, 143, 200, 204, 207, 344, 350, 350, 350, 350, 354, 354, 367, 405, 411], "ζ = 1": [17, 17, 23, 23, 38, 38, 42, 46, 46, 50, 56, 56, 66, 67, 67, 67, 67, 85, 90, 90, 96, 96, 98, 98, 101, 117, 118, 118, 118, 118, 119, 119, 129, 129, 140, 141, 141, 143, 200, 204, 207, 344, 350, 350, 350, 350, 354, 354, 367, 405, 411]}}, "density_of_states": {"bin_width_cm-1": 25, "percent_of_modes": [1, 9, 17, 12, 12, 9, 8, 5, 7, 0, 0, 1, 4, 8, 1, 0, 1, 3, 2], "percent_imaginary": 1.8}, "mean_frequency_cm-1": null, "zero_point_energy_meV_per_atom": null, "vibrational_entropy_J_per_K_mol_atoms": null, "isochoric_heat_capacity_J_per_K_mol_atoms": null}, "structure": {"cell": {"a": 4.962, "c": 35.46}, "sites": [["Ba", "4e", 0, 0, 0.2999], ["Ba", "4e", 0, 0, 0.4322], ["Hf", "2a", 0, 0, 0], ["Hf", "4e", 0, 0, 0.1425], ["S", "4c", 0, 0.5, 0], ["S", "4e", 0, 0, 0.0703], ["S", "4e", 0, 0, 0.2125], ["S", "8g", 0, 0.5, 0.1389]], "relaxed_in": "r²SCAN+rVV10", "starting_structure": "a calculated one from the Materials Project"}, "ground_state": {"method": "r²SCAN+rVV10", "program": "our DFT code", "energy_above_hull_meV_per_atom": 10, "magnetic_order": "none"}, "notes_on_the_results": {"notes": ["There are imaginary modes at 2 of the 4 wavevectors that were calculated. The lowest calculated mode is 82i cm⁻¹ at q = (1/2, 1/2, 0). It has 100% of its kinetic energy on S, and moves the atoms mostly perpendicular to c. S moves furthest. So the crystal would distort at 0 K, unless zero-point motion prevents it. Heat can make such a structure stable, which harmonic phonons can't show.", "The sums over the modes don't count as values, since they need every mode to be real. With every imaginary mode, which is 1.8% of all, taken as a real one of the same size, the sums over the zone give a mean frequency of 159 cm⁻¹, a zero-point energy of 29.6 meV per atom, and at 298 K an entropy of 38.7 and a heat capacity of 23.3 J/(K·mol of atoms). The lowest gap in the spectrum runs from 222 to 297 cm⁻¹.", "The remaining notes are on the crystal's structure and ground state.", "At its size, the gap in r²SCAN+rVV10 is typically 20 to 40% too narrow, by our tests, and can be under half the real one."]}, "run_times": {"this_property": ["Our DFT code, r²SCAN+rVV10 single point, 52 runs: from 18 s (17 atoms, 200 k-points) to 1.8 min (34 atoms, 100 k-points) on 16 vCPUs (AMD EPYC), summing to 65 min.", "Our DFT code, r²SCAN DFPT permittivity and Born charges with their ground state (17 atoms, 49 k-points, 200-point k-mesh for the density and further k-points of its own for the field's response): 68 s on 16 vCPUs (AMD EPYC).", "phonopy, phonon spectrum and thermal properties from given force constants (17 atoms): 7 s on 4 vCPUs (Intel Xeon).", "phonopy, phonon density of states from given force constants (17 atoms): 3 s on 4 vCPUs (Intel Xeon).", "phonopy, phonon dispersion from given force constants (17 atoms): 1 s on 4 vCPUs (Intel Xeon).", "Together these used 18 vCPU-hours."]}}